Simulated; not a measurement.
{"formula": "La6AuGe2", "space_group": "Immm", "property": "orbital make-up of the electronic states", "method": {"name": "r²SCAN, with Löwdin's projections of the states", "program": "our DFT code", "known_error": "In our tests on 61 crystals, our DFT code and VASP agreed within 0.05 eV on a centre and 1 point on a share nine times in ten, but another choice of orbitals often changes a share by 10 to 60% of itself, and typically moves a centre by 0.1 eV, or by 0.3 for an early metal's d and 0.7 for a metal's p."}, "notes": ["Our DFT code projects the states on free atoms' orbitals, made orthogonal by Löwdin's method, and our own script averages over energy, so counts and shares are approximate.", "A shell's centre is the mean energy of the middle 80% of its filled states, over all its element's atoms, and its marks are the means around their 10% and 90% points. Its count includes its share of the bonds, so a formally empty shell has one too.", "Energies are from the Fermi level, and states are counted down to −12 eV, or −17 for La 5d, Ge 4s and Ge 4p. A shell may have gaps between its marks, so its centre is a mean and needn't be a level. Weight in a distant band can pull a mark far out, and the centre too.", "Densities of states are of both spins, and are converged to about 5%, except beside narrow peaks and in dips. Those at the Fermi level are averaged over about 0.1 eV, so beside a steep edge they take in its tail.", "The rest of the states lies in shells that aren't named, such as most elements' outer s, or in no orbital, as between the atoms. Most metals' empty p shells aren't projected on, so their neighbours' counts and shares take in part of that weight.", "The d shell of La is wide enough to take in part of the neighbours' states, so its weight in the filled states and at the Fermi level can be too high.", "The f shell of La is empty in the free atom, so its count is mixed in from other states, and its weight in the filled states and at the Fermi level depends much on the projection.", "These states are calculated without spin–orbit coupling, which would split Au 5d."], "caution": "The crystal's structure or ground state is in some doubt; see the notes after the results.", "structure": {"cell": {"a": 10.154, "b": 10.504, "c": 10.484}, "sites": [["La", "8l", 0, 0.1899, 0.2603], ["La", "8m", 0.2997, 0, 0.3361], ["La", "8n", 0.2607, 0.1665, 0], ["Au", "2a", 0, 0, 0], ["Au", "2c", 0.5, 0.5, 0], ["Ge", "4g", 0, 0.3383, 0], ["Ge", "4j", 0.5, 0, 0.1196]], "relaxed_in": "r²SCAN", "starting_structure": "a calculated one from the Alexandria database"}, "values": {"filled_shells": {"La 5d": {"electrons_per_atom": 2.2, "centre_eV": -1.44, "lower_mark_eV": -4.7, "upper_mark_eV": -0.3}, "La 4f": {"electrons_per_atom": 0.1, "centre_eV": -1.22, "lower_mark_eV": -4.1, "upper_mark_eV": -0.2}, "Au 5d": {"electrons_per_atom": 9.5, "centre_eV": -4.68, "lower_mark_eV": -4.8, "upper_mark_eV": -4.4}, "Ge 4s": {"electrons_per_atom": 1.3, "centre_eV": -8.08, "lower_mark_eV": -9.5, "upper_mark_eV": -6.2}, "Ge 4p": {"electrons_per_atom": 2.8, "centre_eV": -2.03, "lower_mark_eV": -3.4, "upper_mark_eV": -0.8}}, "states_at_the_fermi_level_per_eV_per_atom": 0.94, "mean_states_per_eV_per_atom_in_ranges_from_the_fermi_level": {"−1.5 to 0 eV": 0.86, "−0.3 to 0 eV": 0.76, "0 to 0.3 eV": 1.02, "0 to 1.5 eV": 1.44}, "shares_at_the_fermi_level_percent": {"La 5d": 75, "La 4f": 7, "Ge 4p": 5, "Au 5d": 2, "the rest": 11}, "states_at_the_fermi_level_per_eV_per_atom_of_its_element": {"La 5d": 1.05, "La 4f": 0.092, "Au 5d": 0.16, "Ge 4s": 0.02, "Ge 4p": 0.21}}, "ground_state": {"method": "r²SCAN", "program": "our DFT code", "energy_above_hull_meV_per_atom": 90, "magnetic_order": "ferromagnetic", "kind_of_order_is_decided_in_this_method": false}, "notes_on_the_results": {"notes": ["Within 1.5 eV of the Fermi level the density of states, per eV and atom and averaged over about 0.1 eV, is highest (2.69) at the upper end of that range. Within 1.5 eV of the Fermi level it is lowest (0.71) at −0.20 eV.", "The remaining notes are on the crystal's structure and ground state.", "The magnetic order is undecided, since a rougher run with opposed spins, which are slight within the atomic spheres, ended near or below parallel spins and wasn't followed up. DFT often gives a metal weak moments that the real one lacks, so this one's may not be real."]}, "run_times": {"this_property": ["Our DFT code, r²SCAN single point with density of states (18 atoms, 5×5×5 k-mesh, 9×9×9 k-mesh for the density of states, spin-polarised): 8.5 min on 16 vCPUs (Intel Xeon)."]}}